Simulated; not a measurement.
{"formula": "Ni3Pt5", "space_group": "P4/mmm", "property": "shifts of the vibrations at Γ with pressure", "method": {"name": "harmonic modes at Γ, from force constants by displacements in r²SCAN, in cells with 2% less and more volume, with the shape and atoms relaxed, in the same magnetic order", "program": "The DFT code, with our own scripts for the modes and their slopes", "known_error": "In our only test on a metal, Sb, the slope was nearly twice the measured one, while in 14 insulators without moments, half of 62 measured slopes, all under 10 cm⁻¹ per GPa, were met within 0.4."}, "notes": ["A Grüneisen parameter is −d ln ν/d ln V, and a slope is that times the frequency over the bulk modulus, both at zero pressure and 0 K.", "In our tests, two codes' Grüneisen parameters differed by up to 0.15 for lines above 170 cm⁻¹, and mostly by up to 0.4 for those from 90 to 150, and none under 90 was compared. For a line near 90 cm⁻¹ that pressure softens fast, they were −5.9 and −4.4.", "In our tests on 20 non-magnetic metals in r²SCAN, 1.5 times the k-points along each axis changed the highest line's Grüneisen parameter by 3% or less in 18, and by 10 and 14% in the other two.", "The k-points can move a metal's low modes far: in our tests a denser mesh raised one by half in one metal, and made a large imaginary one real in another.", "The values leave out spin–orbit coupling.", "The remaining notes are on the crystal's structure and ground state.", "r²SCAN can give a metal moments that are too large, or that the real one lacks, and can choose the wrong order."], "caution": "Some of these results are doubtful; see the notes after them.", "values": {"highest_mode_slope_cm-1_per_GPa": 2.4, "highest_mode_gruneisen_parameter": 2.33, "least_gruneisen_parameter_of_modes_from_50_cm-1": null, "modes": [{"frequency_cm-1": 51, "symmetry": "Eu", "allowed_in": "infrared", "gruneisen_parameter": null, "slope_cm-1_per_GPa": null, "kinetic_energy_and_motion": "Pt 90%"}, {"frequency_cm-1": 55, "symmetry": "Eg", "allowed_in": "Raman", "gruneisen_parameter": null, "slope_cm-1_per_GPa": null, "kinetic_energy_and_motion": "Pt 96%"}, {"frequency_cm-1": 63, "symmetry": "Eu", "allowed_in": "infrared", "gruneisen_parameter": null, "slope_cm-1_per_GPa": null, "kinetic_energy_and_motion": "Pt 90%"}, {"frequency_cm-1": 83, "symmetry": "A1g", "allowed_in": "Raman", "gruneisen_parameter": 2.3, "slope_cm-1_per_GPa": 0.8, "kinetic_energy_and_motion": "Pt 95%"}, {"frequency_cm-1": 84, "symmetry": "Eg", "allowed_in": "Raman", "gruneisen_parameter": null, "slope_cm-1_per_GPa": null, "kinetic_energy_and_motion": "Pt 94%"}, {"frequency_cm-1": 91, "symmetry": "A2u", "allowed_in": "infrared", "gruneisen_parameter": 2.4, "slope_cm-1_per_GPa": 0.9, "kinetic_energy_and_motion": "Pt 88%"}, {"frequency_cm-1": 141, "symmetry": "A2u", "allowed_in": "infrared", "gruneisen_parameter": 2.7, "slope_cm-1_per_GPa": 1.6, "kinetic_energy_and_motion": "Pt 95%"}, {"frequency_cm-1": 149, "symmetry": "A1g", "allowed_in": "Raman", "gruneisen_parameter": 2.7, "slope_cm-1_per_GPa": 1.7, "kinetic_energy_and_motion": "Pt 97%"}, {"frequency_cm-1": 163, "symmetry": "Eg", "allowed_in": "Raman", "gruneisen_parameter": null, "slope_cm-1_per_GPa": null, "kinetic_energy_and_motion": "Ni 90%"}, {"frequency_cm-1": 177, "symmetry": "Eu", "allowed_in": "infrared", "gruneisen_parameter": null, "slope_cm-1_per_GPa": null, "kinetic_energy_and_motion": "Ni 82%, Pt 18%"}, {"frequency_cm-1": 184, "symmetry": "Eu", "allowed_in": "infrared", "gruneisen_parameter": null, "slope_cm-1_per_GPa": null, "kinetic_energy_and_motion": "Ni 83%, Pt 17%"}, {"frequency_cm-1": 238, "symmetry": "A2u", "allowed_in": "infrared", "gruneisen_parameter": 2.6, "slope_cm-1_per_GPa": 2.6, "kinetic_energy_and_motion": "Ni 82%, Pt 18%"}, {"frequency_cm-1": 245, "symmetry": "A1g", "allowed_in": "Raman", "gruneisen_parameter": 2.22, "slope_cm-1_per_GPa": 2.2, "kinetic_energy_and_motion": "Ni 92%"}, {"frequency_cm-1": 246, "symmetry": "A2u", "allowed_in": "infrared", "gruneisen_parameter": 2.33, "slope_cm-1_per_GPa": 2.4, "kinetic_energy_and_motion": "Ni 86%"}], "bulk_modulus_GPa": 241, "percent_change_of_axes_for_1_percent_of_volume": {"a": 0.29, "c": 0.41}}, "structure": {"cell": {"a": 2.731, "c": 14.679}, "sites": [["Ni", "1a", 0, 0, 0], ["Ni", "2h", 0.5, 0.5, 0.3791], ["Pt", "1b", 0, 0, 0.5], ["Pt", "2g", 0, 0, 0.2606], ["Pt", "2h", 0.5, 0.5, 0.1187]], "relaxed_in": "r²SCAN", "starting_structure": "a calculated one from the Alexandria database"}, "ground_state": {"method": "r²SCAN", "program": "dft", "energy_above_hull_meV_per_atom": 1, "magnetic_order": "ferromagnetic"}, "notes_on_the_results": {"notes": ["The lines at 51, 55, 63, 84, 163, 177 and 184 cm⁻¹ move too unevenly on the two sides to have a single slope. Squeezing and stretching give Grüneisen parameters of 8.75 and −45.49 at 51 cm⁻¹; 3.40 and 18.37 at 55 cm⁻¹; 13.68 and −77.91 at 63 cm⁻¹; 4.50 and 10.39 at 84 cm⁻¹; 4.87 and 44.64 at 163 cm⁻¹; 3.15 and −0.90 at 177 cm⁻¹; 2.65 and 1.35 at 184 cm⁻¹. Any other figure for such a line is the mean of the two sides', and counts as no value.", "If it's really a metal, free electrons largely hide the infrared lines.", "In at least one of the cells the forces are far from proportional to the displacements, so these figures are rough.", "Its harmonic spectrum, by frozen waves, has a mode of 369i cm⁻¹ at X. Harmonic force constants are symmetric, but those from this crystal's frozen waves depart from that by up to 9.1 eV/Å², where under 0.01 is usual. So the waves' forces are unsound, perhaps because the electrons didn't keep one state as the atoms moved, and they don't show whether the crystal would distort. The same may have spoilt the numbers here. r²SCAN can invent an imaginary mode in a magnetic metal: in our test it gave a stable ferromagnet (hcp Co) a large one, in two programs."]}, "run_times": {"this_property": ["r²SCAN relaxation in a fixed cell, 5 runs (8 atoms, 784 k-points, spin-polarised): from 15 s (1 step) to 27 s (3 steps) on 16 vCPUs (AMD EPYC), summing to 1.7 min.", "r²SCAN finite-difference Γ-point phonons with their ground state, 3 runs (8 atoms, 784 k-points, spin-polarised): 9.7 min to 5.0 h each on 16 vCPUs (Intel Xeon), summing to 5.3 h.", "r²SCAN finite-difference Γ-point phonons with their ground state, with its SCF unconverged (8 atoms, 784 k-points, spin-polarised): 38 min on 16 vCPUs (Intel Xeon).", "Together these used 96 vCPU-hours."]}}